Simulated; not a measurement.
{"material": "amorphous SiO₂/largely crystalline HfO₂ with an oxide layer of 75% Zr and 25% Y", "family": "dipole layers between amorphous silica and largely crystalline hafnia", "design": {"dopant": "Y", "codopant": "Zr", "share": 75}, "added_cations_1e14_per_cm2": {"Y": 1.81, "Zr": 5.44}, "method": "Learned potentials made this structure. NEP89 quenched the two films, and PET-MAD relaxed them, and then, with every mass set to 25 u, melted the middle of the stack at 5000 K, held it at 3200 K for 4.5 ps, cooled it to 1400 K in 9 ps and then to 100 K, and relaxed it. r²SCAN at 500 eV (PAW, Γ point, dipole correction) then relaxed it for up to 12 steps, towards 0.12 eV/Å. Atoms tagged 0 stayed where the potentials put them, and those tagged 2 moved as one body. The undoped stacks' and crystalline oxides' values were calculated beforehand in the DFT code, with the same PAW files. A threshold shift is the vacuum step of a blank, which is the same stack with a layer of HfO₂, less this stack's.", "check_against_measurements": "This method missed its check: for six elements, differences between mean shifts were 0.32 V off, where 0.25 was allowed and predicting no change gives 0.44. That supports a large change's direction, and not its size. The other quantities are unchecked. Measured with Y alone, in other stacks: −0.14 V for 0.1 nm of its oxide, and −0.22 V for 0.7 nm (Zheng et al., IEEE Transactions on Electron Devices, 2022). No measured shift was compared for Zr.", "limits": "There is no silicon channel, gate metal or fixed charge, and the layer was put at the interface by hand. The potentials have no explicit long-range electrostatics. PET-MAD's energies favour large dipoles more than r²SCAN's do, so it probably exaggerates differences between layers. The slab's free faces can set its gap. The melt's height is fixed by an assumed volume for each oxide, which the added thickness mostly repeats.", "note": "This is one small glass. Its step scatters from glass to glass by 0.6 to 1.2 V, depending on the layer, so only the mean of many is a prediction. A state's shares are as the DFT code divides it among the atoms, and another division would give other shares.", "zero_of_the_shifts": "The blank only adds HfO₂ to HfO₂, which should shift nothing, yet its vacuum step lies 0.26 ± 0.05 V from that of the stack with no layer, for an unknown cause. So the zero of these shifts is unsure by about that much, and those from the blank were mostly more negative than the measured ones. This layer's mean shift is negative from the blank and positive from the stack with no layer, so the calculation doesn't show which way it moves a threshold.", "threshold_shift_of_all_cells_V": {"mean": -0.12, "standard_error": 0.061, "cells": 127, "mean_from_the_stack_with_no_layer": 0.141}, "r2SCAN": {"vacuum_step_hafnia_less_silica_eV": -0.196, "slab_gap_eV": 3.474, "highest_filled_state_shares": {"Si": 0.0, "O": 0.95, "Hf": 0.05, "Zr": 0.0, "Y": 0.0}, "lowest_empty_state_shares": {"Si": 0.43, "O": 0.55, "Hf": 0.0, "Zr": 0.0, "Y": 0.01}, "threshold_shift_V": -1.052, "largest_force_left_eV_per_angstrom": 0.096, "dopants": {"Y": {"effective_coordination_number": 4.72, "oxygen_bond_angstrom": 2.232, "share_of_its_oxygens_on_Si": 0.9, "share_of_its_oxygens_on_Hf": 0.1}, "Zr": {"effective_coordination_number": 5.35, "oxygen_bond_angstrom": 2.092, "share_of_its_oxygens_on_Si": 0.58, "share_of_its_oxygens_on_Hf": 0.42}}, "Si_O_Si_bridges": 35, "oxygens_on_one_Si": 25, "O_O_bonds": 0}, "structure_from_the_learned_potentials": {"cell_angstrom": [10.5, 10.5, 29.0], "elements": "Si O O O O O O Si O Si O O Si O Si Si O O O O O O O Si O Si Si Si O Si O O Si O Si O O O Si Si O O O O O O Si Si O O O O O O Si Si O O O O O Si Si O O O O Si O Si O Si Hf O O Hf O O Hf Hf Hf O O Hf O O Hf O O O O O O Hf Hf O O Hf O O O O O O O O Hf O O Hf O O Hf Hf O O Hf O O O O O O Hf O Hf O O O Hf O O O Hf Hf Hf Hf O O O O O Hf Hf O Zr O Y Zr O Zr O O O O O Y O O O O O O O Zr Zr Zr", "tags": "11101010101011101001100101010110001111101001011000011100110100110100000121111222111222112121221211121112111222122122121122212111121221212121222211111111111111111111111", "positions_angstrom": [[9.971, 4.483, 12.613], [4.026, 0.526, 11.502], [7.253, 3.317, 13.163], [4.388, 4.452, 5.988], [7.691, 3.862, 9.953], [7.135, 4.186, 5.92], [0.844, 0.971, 11.395], [8.097, 5.47, 6.296], [8.58, 0.247, 10.871], [2.338, 1.19, 5.732], [6.071, 1.348, 9.738], [5.652, 2.505, 7.365], [5.973, 7.613, 9.522], [7.205, 6.564, 9.697], [2.349, 4.619, 12.453], [0.326, 8.301, 8.357], [8.225, 8.484, 11.955], [5.387, 7.601, 7.965], [7.51, 8.94, 6.899], [9.482, 7.66, 16.611], [4.428, 8.269, 12.866], [2.685, 3.723, 7.7], [7.8, 0.941, 7.489], [0.852, 2.471, 10.918], [9.202, 10.196, 5.343], [6.609, 9.146, 15.949], [0.176, 9.542, 5.675], [0.64, 4.64, 16.47], [9.549, 5.746, 5.595], [4.583, 1.682, 10.562], [0.891, 5.258, 12.654], [5.148, 8.707, 5.703], [6.307, 1.23, 8.137], [0.181, 9.492, 7.289], [1.388, 10.057, 14.898], [8.77, 5.505, 12.417], [0.345, 8.49, 9.872], [4.816, 7.162, 10.537], [7.361, 5.087, 9.03], [5.132, 10.328, 5.96], [9.85, 3.678, 14.0], [1.743, 5.409, 5.76], [5.978, 4.854, 8.202], [3.252, 5.868, 12.007], [0.517, 6.892, 7.567], [3.534, 1.954, 9.372], [4.553, 6.84, 12.111], [0.481, 6.482, 5.993], [0.49, 7.967, 5.207], [2.345, 2.781, 5.274], [3.814, 0.568, 5.414], [6.549, 9.073, 9.986], [2.745, 0.106, 14.08], [2.124, 3.392, 11.401], [2.765, 4.144, 6.13], [6.256, 7.944, 6.635], [9.989, 3.276, 11.444], [6.492, 0.051, 12.301], [8.501, 5.274, 7.871], [5.177, 2.904, 11.461], [6.557, 0.323, 5.297], [7.849, 10.387, 6.228], [0.078, 7.462, 15.45], [1.366, 8.522, 15.48], [1.267, 0.123, 5.102], [0.921, 2.545, 9.291], [5.297, 0.058, 7.585], [2.272, 2.344, 8.445], [1.971, 1.234, 7.316], [5.749, 4.013, 6.811], [7.004, 6.656, 6.016], [7.386, 9.686, 11.256], [9.92, 2.182, 23.462], [5.434, 10.141, 15.322], [4.165, 7.093, 16.048], [0.621, 5.518, 19.783], [4.349, 4.795, 17.454], [3.522, 3.931, 23.889], [2.08, 7.43, 22.367], [4.671, 5.679, 23.455], [3.158, 3.613, 18.492], [7.251, 10.286, 16.965], [4.284, 7.036, 19.131], [9.918, 5.682, 23.471], [5.92, 5.68, 21.87], [5.962, 0.429, 23.836], [0.357, 2.131, 19.809], [1.925, 3.948, 20.229], [8.77, 7.433, 23.898], [6.679, 2.332, 18.033], [8.774, 0.438, 23.897], [1.82, 0.36, 20.099], [8.771, 3.93, 23.892], [4.669, 9.177, 23.461], [0.495, 9.248, 19.789], [0.67, 9.175, 21.886], [4.585, 4.058, 19.929], [8.158, 3.848, 14.968], [6.929, 5.481, 17.986], [0.713, 3.933, 23.835], [7.177, 7.19, 20.053], [5.678, 5.91, 12.875], [7.135, 3.943, 20.186], [3.198, 9.178, 22.073], [9.526, 4.255, 16.682], [1.53, 3.486, 15.798], [3.4, 7.957, 17.644], [8.449, 2.183, 22.073], [0.714, 0.432, 23.836], [7.335, 7.432, 22.364], [4.188, 9.709, 17.684], [3.522, 7.43, 23.888], [9.921, 9.181, 23.473], [5.648, 5.797, 16.322], [8.448, 9.184, 22.086], [3.194, 5.68, 22.072], [8.446, 3.997, 18.583], [0.677, 2.181, 21.88], [5.823, 3.932, 15.358], [6.974, 0.649, 20.176], [0.668, 5.684, 21.884], [3.201, 2.179, 22.079], [5.963, 3.936, 23.836], [5.727, 2.324, 19.835], [3.523, 0.428, 23.892], [5.701, 5.806, 19.736], [0.157, 10.25, 13.92], [7.712, 2.029, 15.528], [1.334, 7.381, 20.163], [7.336, 0.433, 22.369], [9.399, 5.919, 18.815], [8.447, 5.683, 22.083], [5.962, 7.426, 23.832], [8.188, 7.38, 18.159], [7.333, 3.933, 22.364], [2.688, 0.5, 18.056], [4.669, 2.18, 23.468], [9.116, 9.003, 18.879], [5.923, 2.186, 21.885], [1.416, 4.979, 17.927], [0.712, 7.432, 23.845], [5.923, 9.176, 21.879], [2.084, 3.93, 22.363], [2.085, 0.429, 22.365], [1.577, 2.244, 18.259], [2.788, 2.14, 15.029], [6.516, 7.83, 16.956], [10.312, 9.685, 11.883], [5.33, 3.808, 13.316], [4.781, 1.846, 14.198], [5.941, 1.596, 16.112], [1.624, 0.602, 16.154], [9.889, 7.525, 13.986], [3.823, 2.056, 16.711], [3.158, 3.87, 13.671], [7.266, 8.58, 14.613], [7.653, 2.293, 11.296], [0.785, 6.011, 15.637], [9.802, 0.443, 20.104], [1.695, 9.134, 18.165], [7.485, 5.81, 15.093], [9.268, 2.133, 18.372], [3.988, 1.716, 19.156], [9.847, 3.884, 20.057], [4.669, 10.221, 13.243], [8.224, 0.448, 18.695], [8.012, 7.071, 13.491]]}, "structure_after_r2SCAN": {"cell_angstrom": [10.5, 10.5, 29.0], "elements": "Si O O O O O O Si O Si O O Si O Si Si O O O O O O O Si O Si Si Si O Si O O Si O Si O O O Si Si O O O O O O Si Si O O O O O O Si Si O O O O O Si Si O O O O Si O Si O Si Hf O O Hf O O Hf Hf Hf O O Hf O O Hf O O O O O O Hf Hf O O Hf O O O O O O O O Hf O O Hf O O Hf Hf O O Hf O O O O O O Hf O Hf O O O Hf O O O Hf Hf Hf Hf O O O O O Hf Hf O Zr O Y Zr O Zr O O O O O Y O O O O O O O Zr Zr Zr", "tags": "11101010101011101001100101010110001111101001011000011100110100110100000121111222111222112121221211121112111222122122121122212111121221212121222211111111111111111111111", "positions_angstrom": [[9.933, 4.376, 12.621], [4.009, 0.436, 11.466], [7.2, 3.188, 13.169], [4.388, 4.452, 5.988], [7.681, 3.802, 9.913], [7.135, 4.186, 5.92], [0.795, 0.874, 11.36], [8.097, 5.47, 6.296], [8.506, 0.17, 10.895], [2.338, 1.19, 5.732], [6.061, 1.307, 9.736], [5.652, 2.505, 7.365], [5.95, 7.554, 9.529], [7.201, 6.53, 9.702], [2.317, 4.498, 12.484], [0.326, 8.301, 8.357], [8.162, 8.379, 11.96], [5.387, 7.601, 7.965], [7.51, 8.94, 6.899], [9.398, 7.505, 16.623], [4.346, 8.15, 12.826], [2.685, 3.723, 7.7], [7.8, 0.941, 7.489], [0.818, 2.382, 10.912], [9.202, 10.196, 5.343], [6.53, 8.986, 15.941], [0.176, 9.542, 5.675], [0.562, 4.477, 16.476], [9.549, 5.746, 5.595], [4.564, 1.615, 10.557], [0.859, 5.134, 12.683], [5.148, 8.707, 5.703], [6.307, 1.23, 8.137], [0.181, 9.492, 7.289], [1.318, 9.9, 14.89], [8.723, 5.377, 12.389], [0.308, 8.485, 9.869], [4.792, 7.038, 10.515], [7.367, 5.059, 9.031], [5.132, 10.328, 5.96], [9.796, 3.552, 13.994], [1.743, 5.409, 5.76], [5.978, 4.854, 8.202], [3.218, 5.732, 11.986], [0.517, 6.892, 7.567], [3.532, 1.935, 9.363], [4.511, 6.716, 12.09], [0.481, 6.482, 5.993], [0.49, 7.967, 5.207], [2.345, 2.781, 5.274], [3.814, 0.568, 5.414], [6.485, 9.016, 10.011], [2.672, -0.066, 14.06], [2.091, 3.262, 11.448], [2.765, 4.144, 6.13], [6.256, 7.944, 6.635], [9.958, 3.182, 11.442], [6.433, -0.064, 12.344], [8.501, 5.274, 7.871], [5.144, 2.828, 11.467], [6.557, 0.323, 5.297], [7.849, 10.387, 6.228], [-0.01, 7.305, 15.46], [1.28, 8.364, 15.477], [1.267, 0.123, 5.102], [0.917, 2.523, 9.29], [5.297, 0.058, 7.585], [2.272, 2.344, 8.445], [1.971, 1.234, 7.316], [5.749, 4.013, 6.811], [7.004, 6.656, 6.016], [7.329, 9.597, 11.29], [9.783, 1.998, 23.468], [5.361, 9.984, 15.309], [4.068, 6.928, 16.04], [0.506, 5.343, 19.792], [4.236, 4.591, 17.402], [3.385, 3.746, 23.894], [1.942, 7.245, 22.373], [4.533, 5.494, 23.46], [3.058, 3.441, 18.483], [7.166, 10.126, 16.957], [4.197, 6.831, 19.077], [9.781, 5.497, 23.476], [5.783, 5.496, 21.876], [5.825, 0.244, 23.842], [0.26, 1.959, 19.806], [1.803, 3.762, 20.229], [8.633, 7.248, 23.903], [6.577, 2.145, 18.041], [8.636, 0.254, 23.902], [1.708, 0.182, 20.102], [8.634, 3.745, 23.898], [4.532, 8.992, 23.466], [0.385, 9.068, 19.796], [0.532, 8.99, 21.891], [4.472, 3.884, 19.906], [8.111, 3.701, 14.977], [6.818, 5.302, 17.984], [0.576, 3.748, 23.841], [7.07, 7.006, 20.053], [5.641, 5.801, 12.862], [7.016, 3.766, 20.186], [3.06, 8.994, 22.079], [9.453, 4.08, 16.688], [1.461, 3.326, 15.804], [3.282, 7.775, 17.627], [8.312, 1.998, 22.079], [0.576, 0.247, 23.841], [7.198, 7.247, 22.369], [4.082, 9.518, 17.667], [3.384, 7.245, 23.893], [9.783, 8.996, 23.478], [5.544, 5.633, 16.331], [8.311, 8.999, 22.092], [3.057, 5.495, 22.077], [8.347, 3.819, 18.6], [0.539, 1.996, 21.885], [5.767, 3.777, 15.355], [6.869, 0.472, 20.176], [0.531, 5.5, 21.889], [3.063, 1.994, 22.084], [5.826, 3.752, 23.841], [5.617, 2.142, 19.839], [3.385, 0.243, 23.897], [5.606, 5.624, 19.749], [0.087, 10.12, 13.921], [7.637, 1.893, 15.539], [1.231, 7.2, 20.167], [7.199, 0.248, 22.374], [9.294, 5.742, 18.81], [8.31, 5.498, 22.088], [5.824, 7.242, 23.837], [8.09, 7.203, 18.163], [7.196, 3.748, 22.369], [2.593, 0.318, 18.068], [4.531, 1.995, 23.473], [9.011, 8.814, 18.9], [5.785, 2.002, 21.89], [1.318, 4.811, 17.937], [0.575, 7.247, 23.851], [5.786, 8.991, 21.884], [1.947, 3.745, 22.368], [1.948, 0.244, 22.37], [1.48, 2.059, 18.248], [2.723, 1.987, 15.039], [6.429, 7.667, 16.941], [10.248, 9.607, 11.874], [5.282, 3.684, 13.342], [4.703, 1.701, 14.185], [5.876, 1.431, 16.126], [1.572, 0.437, 16.143], [9.805, 7.367, 13.998], [3.758, 1.88, 16.705], [3.126, 3.772, 13.706], [7.2, 8.433, 14.606], [7.646, 2.244, 11.284], [0.696, 5.853, 15.649], [9.7, 0.27, 20.105], [1.588, 8.961, 18.169], [7.419, 5.651, 15.079], [9.171, 1.964, 18.38], [3.886, 1.537, 19.154], [9.734, 3.71, 20.065], [4.6, 10.106, 13.236], [8.133, 0.272, 18.707], [7.934, 6.926, 13.493]]}, "run_times": ["melt and quench of 2 cells with the learned potential PET-MAD, 64 runs (167 atoms): 2,131 to 6,857 s each on 4 vCPUs (AMD EPYC, Intel Xeon).", "r²SCAN relaxation, 127 runs (167 atoms): 118 to 1,053 s each on 16 vCPUs (AMD EPYC, Intel Xeon).", "HSE06 single point, 4 runs (167 atoms): 379 to 1,100 s each on 16 vCPUs (AMD EPYC)."]}